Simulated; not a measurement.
{"formula": "NiPS", "space_group": "P2_13", "property": "surface energy and work function", "of": {"face": "(1 1 0)", "termination": "S, with Ni2PS at 0.88 Å beneath it as cut"}, "method": {"name": "r²SCAN on a slab", "program": "dft", "known_error": "In our r²SCAN tests on four faces of Fe and Ni, work functions were 0.25 to 1.0 eV too low, and Fe's mean surface energy matched measurement; other magnets' are untested."}, "notes": ["The slab was started in the crystal's magnetic order, and no other was tried at the face.", "The surface stress is rough: in our test on one face of a metal, it went from 0.8 to 1.9 N/m with the mesh and the thickness.", "The moments are sizes, for each element's outermost atoms, however deep those lie. Each is within a sphere whose radius is about 0.4 of its atom's shortest bond, so a change in that bond at the face changes the value by that alone.", "The cut breaks 13.8 Ni–S (2.35 Å) and 4.6 Ni–P (2.30 Å) bonds per nm², for the two new faces together.", "The slab is bare and stoichiometric. A learned potential (PET-OMat) chose its cut and starting positions, from which r²SCAN relaxed it. A reconstruction may have been missed, and no other thickness was tried.", "The remaining notes are on the crystal's structure and ground state.", "A real form can lie above another if it is made at high pressure or temperature. DFT can also misrank two forms, as r²SCAN puts rutile above anatase, and hcp Co above bcc."], "caution": "The crystal's structure or ground state is in some doubt; see the notes after the results.", "values": {"surface_energy_J_per_m2": 0.89, "work_function_eV": 5.22, "tensile_surface_stress_averaged_over_directions_N_per_m": 1.2, "outer_atoms_move_out_from_slab_middle_A": {"S": 0.06}, "moment_within_spheres_of_topmost_atoms_μB": {"Ni": {"least": 0, "greatest": 0.84}}, "their_moment_within_spheres_in_the_crystal_μB": {"Ni": 0.45}}, "structure": {"cell": {"a": 5.54}, "sites": [["Ni", "4a", 0.0056, 0.0056, 0.0056], ["P", "4a", 0.611, 0.611, 0.611], ["S", "4a", 0.3887, 0.3887, 0.3887]], "relaxed_in": "r²SCAN", "starting_structure": "a measured one from the Crystallography Open Database", "slab": {"atoms": 36, "thickness_A": 11.8, "surface_cell": {"a": 5.54, "b": 7.83, "gamma": 90.0}}}, "ground_state": {"method": "r²SCAN", "program": "dft", "energy_above_hull_meV_per_atom": 32, "magnetic_order": "ferromagnetic", "kind_of_order_is_decided_in_this_method": false}, "notes_on_the_results": {"notes": ["The remaining notes are on the crystal's structure and ground state.", "The crystal lies 32 meV per atom above another structure of this formula, one built by analogy with a form of PdPS, in space group Pbcn.", "The magnetic order is undecided, since the lowest states are too close to rank with confidence. DFT often gives a metal weak moments that the real one lacks, so this one's may not be real."]}, "run_times": {"this_property": ["The learned potential PET-OMat, first guess at the structure, which DFT may not use (12 atoms): 7 s on 4 vCPUs (Intel Xeon).", "The learned potential PET-OMat, screening and relaxations of candidate slabs, 3 runs (at most 96 atoms): from 44 s (1 face) to 2.7 min (8 faces) on 16 vCPUs (AMD EPYC), summing to 4.6 min.", "r²SCAN relaxation in a fixed cell, 4 runs (spin-polarised, cell with vacuum): from 1.8 min (36 atoms, 35 k-points, 5 steps) to 4.3 min (60 atoms, 21 k-points, 6 steps) on 16 vCPUs (AMD EPYC), summing to 14 min.", "r²SCAN single point, 6 runs: from 47 s (24 atoms, 100 k-points, cell with vacuum) to 5.4 min (60 atoms, 50 k-points, spin-polarised, cell with vacuum) on 16 vCPUs (AMD EPYC), summing to 15 min.", "r²SCAN single point (12 atoms, 1,200 k-points): 60 s on 4 vCPUs (AMD EPYC).", "Together these used 9.1 vCPU-hours.", "These runs were for 3 cuts of its faces together."]}}